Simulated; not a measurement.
{"formula": "TlBiTe2", "space_group": "R-3m", "property": "relaxed structure and ground state", "method": {"name": "LDA", "program": "dft", "in_general": "The crystal is relaxed with density functional theory in a plane-wave PAW code, using LDA, the local density approximation, with spin. DFT starts from a learned potential's guess (PET-MAD or PET-OMat) where that lies near the starting structure, and from the starting structure too where the guess goes far. A few collinear magnetic orders are tried wherever a moment survives, and the relaxation keeps the starting symmetry unless such an order lowers it. All this is at 0 K, for perfectly ordered crystals, without zero-point energy, spin–orbit coupling, a Hubbard U or long-range dispersion forces.", "caveats": ["Spin–orbit coupling, which is left out, may narrow or close this gap. In our tests on 266 insulators with bismuth, pooled over methods from PBE and r²SCAN to hybrids and G₀W₀, it took 0.45 eV off the gap in the median, and up to 1.7.", "Its PAW files were made for PBE, and in tests two programs' LDA formation energies typically differed by 0.01 eV per atom, and by 0.02 in oxides."]}, "values": {"volume_Å3_per_atom": 32.58, "density_g_per_cm3": 8.52, "formation_energy_eV_per_atom": -0.26, "band_gap_eV": 0.08, "least_direct_gap_eV": 0.11, "magnetic_order": "none"}, "structure": {"cell": {"a": 4.464, "c": 22.648}, "sites": [["Tl", "3a", 0, 0, 0], ["Bi", "3b", 0, 0, 0.5], ["Te", "6c", 0, 0, 0.2443]], "relaxed_in": "LDA", "starting_structure": "a calculated one from the Materials Project", "before_relaxation": {"space_group": "R-3m", "cell": {"a": 4.553, "c": 23.891}, "sites": [["Tl", "3a", 0, 0, 0], ["Bi", "3b", 0, 0, 0.5], ["Te", "6c", 0, 0, 0.2407]]}}, "measured": ["Measured at an unlisted temperature: a = 4.527 Å and c = 23.118 Å (Hockings and White, Acta Crystallographica 14, 328, 1961; COD 2310403). The relaxed volume is 4.7% smaller. Only the cell is compared, since that entry's coordinates are uncertain."], "notes_on_the_results": {"notes": ["Relaxed TlBiTe₂: space group R-3m, 4 atoms in the primitive cell, 32.58 Å³ per atom, 8.52 g/cm³", "Neighbours: Tl has 6 Te at 3.27 Å [TlTe₆ octahedron, angles 86 to 94°]. Bi has 6 Te at 3.12 Å [BiTe₆ octahedron]. Te has 3 Bi at 3.12 Å and 3 Tl at 3.27 Å.", "Formation energy: −0.260 eV per atom, from hcp Tl (space group P6_3/mmc), rhombohedral Bi (space group R-3m) and trigonal Te (space group P3_121).", "Magnetism: no moments survive from a start with parallel spins.", "Band gap (LDA): 0.08 eV, indirect, from a point near k = (0.13, 0, 1.14) to Γ. The least direct gap is 0.11 eV, at Γ. Spin–orbit coupling, which is left out, may narrow or close this gap. In our tests on 266 insulators with bismuth, pooled over methods from PBE and r²SCAN to hybrids and G₀W₀, it took 0.45 eV off the gap in the median, and up to 1.7. Here k is in the reciprocal axes of the conventional cell."]}, "run_times": {"this_calculation": ["LDA single point, 4 runs (4 atoms): from 6 s (108 k-points, spin-polarised, light settings) to 8 s (338 k-points) on 4 vCPUs (AMD EPYC), summing to 27 s.", "LDA relaxation (4 atoms, 196 k-points, 6 steps): 14 s on 4 vCPUs (AMD EPYC).", "LDA single point with band energies, 4 runs (4 atoms, 196 k-points): from 4 s (bands at 11 k-points) to 12 s (bands at 98 k-points) on 4 vCPUs (AMD EPYC), summing to 28 s.", "Together these used 4.6 vCPU-minutes."]}}